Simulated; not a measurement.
{"formula": "KGdPdO3", "space_group": "C2/m", "property": "magnetic ordering temperature, exchange couplings and magnons", "method": {"name": "r²SCAN fit to collinear orders' energies, with a classical Monte Carlo", "program": "The DFT code and UppASD 6.0.2", "known_error": "Our tests had too few crystals with such spins to give its error."}, "notes": ["These values belong to the calculated collinear order, which may well not be the real one, and another order would have others.", "The couplings are from the energies of collinear orders, with the relaxed crystal held. 16 runs were made, in cells of up to 24 atoms. The k-meshes have 24 to 60 points.", "The model leaves out anisotropy, which can hold a collinear order against a small gain.", "The Curie–Weiss temperature is much rougher than an ordering temperature, and can have the wrong sign where couplings compete.", "A coupling's neighbours are the number of such pairs that an atom of its first site has, on average.", "With the same couplings, quantum spins S would have mean-field and Curie–Weiss temperatures (S + 1)/S times as large as these classical ones.", "The model leaves out the spins' dipolar energy, which matters where they order at a few kelvin.", "The remaining notes are on the crystal's structure and ground state.", "r²SCAN can choose the wrong magnetic order, or give one to a crystal that really has none."], "caution": "Some of these results are doubtful; see the notes after them.", "values": {"neel_temperature_K": null, "mean_field_temperature_K": null, "curie_weiss_temperature_K": -10, "model_keeps_the_order": false, "magnon_bandwidth_meV": null, "mean_spins_with_what_they_induce_μB": {"Gd": 7.0}, "chief_couplings": [{"pair": "Gd–Gd", "distance_Å": 3.65, "neighbours": 2, "spins": "opposed", "J_meV": -0.9}, {"pair": "Gd–Gd", "distance_Å": 3.79, "neighbours": 1, "spins": "opposed", "J_meV": -0.21}, {"pair": "Gd–Gd", "distance_Å": 3.91, "neighbours": 2, "spins": "parallel", "J_meV": -0.36}, {"pair": "Gd–Gd", "distance_Å": 6.8, "neighbours": 4, "spins": "parallel", "J_meV": 0.01}, {"pair": "Gd–Gd", "distance_Å": 7.34, "neighbours": 2, "spins": "parallel", "J_meV": 0.0}]}, "structure": {"cell": {"a": 13.033, "b": 3.908, "c": 7.337, "beta": 104.48}, "sites": [["K", "4i", 0.1436, 0, 0.0635], ["Gd", "4i", 0.15, 0, 0.5768], ["Pd", "4i", 0.4929, 0, 0.7245], ["O", "4i", 0.0064, 0, 0.3115], ["O", "4i", 0.3293, 0, 0.6319], ["O", "4i", 0.3471, 0, 0.2268]], "relaxed_in": "r²SCAN", "starting_structure": "a measured one from the Crystallography Open Database"}, "ground_state": {"method": "r²SCAN", "program": "dft", "energy_above_hull_meV_per_atom": 6, "magnetic_order": "antiferromagnetic"}, "notes_on_the_results": {"notes": ["They are fitted to E = −Σ J e·e over pairs of unit vectors, so a positive J favours parallel spins. There are 7 couplings, out to 7.3 Å, which take in those of longer bonds. Of the couplings, 2 are too small to tell from none, and taken as none. The fit has no separate term for one bond within that reach. The fit misses the energies by 0.00 meV per spin, where those energies span 2.0 meV per spin.", "All of one atom's couplings add up to: Gd +1.33 meV. In such a sum each counts as positive where it favours this order. In the model, parallel spins lie 2.0 meV per spin above this order, with the structure held.", "Cooled in UppASD, the model ends in a spiral or canted state, 0.10 meV per spin below this order. That gain is 13.2% of the cooled state's energy. In that state the Gd–Gd pairs at 3.65 Å that are opposed in this order have a mean cosine of −0.64, and the Gd–Gd pairs at 3.91 Å that are parallel in this order have a mean cosine of −0.17.", "In a classical Monte Carlo (UppASD) the cooled state orders at 1.4 K, against 5.9 K in mean field. Since that state isn't the collinear order that was calculated, neither of its temperatures is given as a value. In one direction its order has next to no stiffness, since its layers or chains are hardly coupled or since couplings cancel, and a lone layer or chain of such spins never quite orders. So the Monte Carlo's figure is only an estimate: the temperature at which the order spreads across the finite sample that was simulated, or across one of its layers. Whether and where the real crystal orders would depend on its anisotropy and on quantum fluctuations, which are left out.", "The remaining notes are on the crystal's structure and ground state.", "At its size, the gap in r²SCAN is typically 20 to 40% too narrow, by our tests, and can be under half the real one."]}, "run_times": {"this_property": ["r²SCAN single point, 5 runs (spin-polarised): from 22 s (12 atoms, 60 k-points) to 44 s (24 atoms, 24 k-points) on 4 vCPUs (AMD EPYC), summing to 2.8 min.", "r²SCAN single point, 11 runs (24 atoms, 36 k-points, spin-polarised): 12 to 18 s each on 16 vCPUs (AMD EPYC), summing to 2.7 min.", "UppASD, classical Heisenberg Monte Carlo temperature scan with the model's ground state (2 spins and 11 couplings per cell, supercells of some thousands of spins): 83 s on 16 vCPUs (AMD EPYC).", "Together these used 76 vCPU-minutes."]}}